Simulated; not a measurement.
{"formula": "CuMnCr2O6", "space_group": "P1", "property": "a calculation that gave no result", "of": {"calculation": "magnetocrystalline anisotropy", "settings": {"functional": "r2SCAN", "self-consistent": false}}, "method": {"name": "magnetocrystalline anisotropy, for the crystal as relaxed in r²SCAN+U (U = 3 eV on Cu, 1.7 eV on Mn and 1 eV on Cr)", "program": "dft"}, "notes": ["The remaining notes are on the crystal's structure and ground state.", "In our tests on ten oxides and oxychlorides of divalent Cu, the gap in r²SCAN with a U missed measured ones by 0.4 eV on average, and was from 1.0 too narrow to 0.4 too wide.", "r²SCAN+U can choose the wrong magnetic order, or give one to a crystal that really has none.", "Where Cu is beyond divalent, the gap and the moments can be false: r²SCAN with a U gave both to LaCuO₃, whose films are paramagnetic metals (Wang et al., arXiv:2504.07369, 2025).", "With a U, an order of the d orbitals can distort a crystal far more than it really does."], "caution": "The crystal's structure or ground state is in some doubt; see the notes after the results.", "structure": {"cell": {"a": 4.926, "b": 4.991, "c": 5.307, "alpha": 91.51, "beta": 116.51, "gamma": 119.19}, "sites": [["Cu", "1a", 0, 0, 0], ["Mn", "1a", 0.973, 0.4879, 0.4631], ["Cr", "1a", 0.5799, 0.2958, 0.8715], ["Cr", "1a", 0.5915, 0.7998, 0.3891], ["O", "1a", 0.0851, 0.6755, 0.1823], ["O", "1a", 0.085, 0.8863, 0.6733], ["O", "1a", 0.4496, 0.5748, 0.6611], ["O", "1a", 0.5033, 0.4122, 0.1842], ["O", "1a", 0.7744, 0.2108, 0.6549], ["O", "1a", 0.775, 0.0923, 0.1768]], "relaxed_in": "r²SCAN+U (U = 3 eV on Cu, 1.7 eV on Mn and 1 eV on Cr)", "starting_structure": "a calculated one from the Alexandria database"}, "ground_state": {"method": "r²SCAN+U", "program": "dft", "energy_above_hull_meV_per_atom": 19, "magnetic_order": "ferrimagnetic"}, "notes_on_the_results": {"notes": ["The anisotropy is not settled, since the spins' response to spin–orbit coupling comes out unstable. An unstable response may be the method's fault, or the calculated collinear order may be no minimum.", "The remaining notes are on the crystal's structure and ground state.", "The crystal's relaxation began in space group R3 with 10 atoms in the primitive cell, and didn't keep that symmetry."]}, "run_times": {"this_calculation": ["r²SCAN single point with force-theorem magnetic anisotropy, stopped by an error, 3 runs (10 atoms, 180 k-points, spin-polarised): 43 to 72 s each on 16 vCPUs (AMD EPYC), summing to 2.8 min."]}}